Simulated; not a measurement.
{"formula": "La6Fe2Zn", "space_group": "Immm", "property": "Bader charges", "method": {"name": "r²SCAN, with Bader's analysis of the density", "program": "our DFT code", "known_error": "In our tests on over 100 crystals, our DFT code's and VASP's mean charges of an element differed by 0.01 e in the median, and by about 0.3 e at most, in perchlorates, where our DFT code's match a calculation with all the electrons."}, "notes": ["Sites are numbered by element in the order of the structure's list, and are given only where an element's atoms differ by 0.05 e or more.", "A Bader charge is not an oxidation state: in a salt it's usually smaller, and in an alloy it also counts how the atoms share the space.", "Our own script averages the atoms' charges, and gives any maximum of the density on a bond between two like atoms of a non-metal or metalloid to those atoms.", "Electrons between the atoms, as in an electride, count as an atom's unless the density has a maximum there.", "The remaining notes are on the crystal's structure and ground state.", "r²SCAN puts the magnetic metals Cr, Fe and Co too low in energy beside many of their compounds, so one that has been made can seem unstable, most of all where that element is among its competing phases.", "r²SCAN can give a metal moments that are too large, or that the real one lacks, and can choose the wrong order."], "structure": {"cell": {"a": 10.033, "b": 9.974, "c": 10.542}, "sites": [["La", "8l", 0, 0.3025, 0.2362], ["La", "8m", 0.1955, 0, 0.1829], ["La", "8n", 0.2769, 0.3191, 0], ["Fe", "4g", 0, 0.1229, 0], ["Fe", "4i", 0, 0, 0.3921], ["Zn", "2b", 0, 0.5, 0.5], ["Zn", "2d", 0.5, 0, 0.5]], "relaxed_in": "r²SCAN", "starting_structure": "a calculated one from the Alexandria database"}, "values": {"mean_charges_e": {"La": 0.68, "Fe": -1.27, "Zn": -1.53}, "charges_of_unlike_sites_e": {"La1": 0.55, "La2": 0.7, "La3": 0.78, "Fe1": -1.24, "Fe2": -1.29, "Zn1": -1.58, "Zn2": -1.49}, "mean_basin_volumes_Å3": {"La": 30.1, "Fe": 24.4, "Zn": 34.5}}, "ground_state": {"method": "r²SCAN", "program": "our DFT code", "energy_above_hull_meV_per_atom": 102, "magnetic_order": "ferrimagnetic"}, "run_times": {"this_property": ["Our DFT code, r²SCAN single point with Bader charges (18 atoms, 192 k-points, spin-polarised): 2.3 min on 16 vCPUs (Intel Xeon)."]}}